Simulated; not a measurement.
{"formula": "BaFeSi4O10", "space_group": "P4/ncc", "property": "relaxed structure and ground state", "method": {"name": "RPBE", "program": "dft", "in_general": "The crystal is relaxed with density functional theory in a plane-wave PAW code, using RPBE, a GGA functional, with spin. DFT starts from a learned potential's guess (PET-MAD or PET-OMat) where that lies near the starting structure, and from the starting structure too where the guess goes far. A few collinear magnetic orders are tried wherever a moment survives, and the relaxation keeps the starting symmetry unless such an order lowers it. All this is at 0 K, for perfectly ordered crystals, without zero-point energy, spin–orbit coupling, a Hubbard U or long-range dispersion forces."}, "caution": "Some of these results are doubtful; see the notes after them.", "values": {"volume_Å3_per_atom": 15.31, "density_g_per_cm3": 3.16, "formation_energy_eV_per_atom": -2.482, "band_gap_eV": 1.28, "least_direct_gap_eV": 1.29, "magnetic_order": "ferromagnetic", "net_spin_moment_μB_per_formula_unit": 4.0, "largest_atomic_spin_moment_μB": 3.36}, "structure": {"origin_choice": 2, "cell": {"a": 7.648, "c": 16.751}, "sites": [["Ba", "4b", 0.75, 0.25, 0], ["Fe", "4c", 0.25, 0.25, 0.096], ["Si", "16g", 0.0154, 0.0688, 0.3435], ["O", "8f", 0.5316, 0.4684, 0.25], ["O", "16g", 0.0031, 0.2179, 0.8612], ["O", "16g", 0.0208, 0.1168, 0.0936]], "relaxed_in": "RPBE", "starting_structure": "a measured one from the Crystallography Open Database", "before_relaxation": {"space_group": "P4/ncc", "origin_choice": 2, "cell": {"a": 7.516, "c": 16.077}, "sites": [["Ba", "4b", 0.75, 0.25, 0], ["Fe", "4c", 0.25, 0.25, 0.092], ["Si", "16g", 0.0191, 0.0646, 0.3452], ["O", "8f", 0.5258, 0.4742, 0.25], ["O", "16g", 0.0025, 0.2223, 0.8623], ["O", "16g", 0.0254, 0.1085, 0.09]]}}, "measured": ["Measured at an unlisted temperature: a = 7.516 Å and c = 16.077 Å (Hazen and Burnham, American Mineralogist 59, 1166, 1974; COD 9000418). The relaxed volume is 7.9% larger. In the measured cell, the relaxed fractional coordinates put every atom within 0.10 Å of its measured place."], "notes_on_the_results": {"notes": ["Relaxed BaFeSi₄O₁₀: space group P4/ncc, 64 atoms in the primitive cell, 15.31 Å³ per atom, 3.16 g/cm³", "Neighbours: Ba has 8 O (4 at 2.79 and 4 at 3.03 Å) [4 more O at 3.66 Å]. Fe has 4 O at 2.03 Å [FeO₄ square]. Si has 4 O (1 at 1.61, 1 at 1.63 and 2 at 1.66 Å) [SiO₄ tetrahedron, angles 105 to 115°]. O1 has 2 Si at 1.63 Å (176° apart). O2 has 2 Si at 1.66 Å (150° apart) and 1 Ba at 3.03 Å. O3 has 1 Si at 1.61 Å, 1 Fe at 2.03 Å (Si–O–Fe 132°) and 1 Ba at 2.79 Å. The shortest Si–Si distance is 3.21 Å, Fe–Si 3.33 Å and Ba–Si 3.59 Å.", "Formation energy: −2.482 eV per atom, from bcc Ba (space group Im-3m), ferromagnetic bcc Fe (space group Im-3m), Si (space group Fd-3m) and O₂ molecules.", "Magnetism: undecided, since the lowest states are too close to rank with confidence. One has opposed spins and no net moment, and the results here are for another, which is ferromagnetic, with a net moment of 4.00 μB per formula unit (μ₀M = 0.190 T). The moments within atomic spheres, whose radii are about 0.4 of each atom's shortest bond and so grow with it, are Fe 3.36, O3 0.05 μB.", "No state is clearly lower than this one, of those found from seven collinear starts. On the structure relaxed from parallel spins, rougher runs with fewer k-points give the states these energies in meV per Fe, by the share of Fe–Fe pairs that are opposed: half at 6.29 Å and half at 7.47 Å, −0.1; none at 6.29 Å and all at 7.47 Å, −0.1; parallel, 0; all at 6.29 Å and all at 7.47 Å, +0.1. With each relaxed and with the full k-points, the lowest of them lies 0.1 meV per Fe below this state, which is too little to count. The list leaves out further states, from +0.2 up.", "Band gap (RPBE): 1.28 eV, indirect, from Γ to X. Both edges belong to the minority spin. The least direct gap within one spin is 1.29 eV, at Γ."]}, "run_times": {"this_calculation": ["The learned potential PET-OMat, first guess at the structure, which DFT may not use (64 atoms): 10 s on 4 vCPUs (AMD EPYC).", "RPBE single point, 4 runs (spin-polarised): from 21 s (128 atoms, 4 k-points, light settings) to 52 s (64 atoms, 75 k-points) on 16 vCPUs (AMD EPYC), summing to 2.2 min.", "RPBE single point, 6 runs (64 atoms, 8 k-points, light settings): from 14 s to 26 s (spin-polarised) on 4 vCPUs (AMD EPYC), summing to 2.1 min.", "RPBE relaxation (64 atoms, 18 k-points, spin-polarised, 6 steps): 31 s on 16 vCPUs (AMD EPYC).", "RPBE single point with band energies, 2 runs (64 atoms, 75 k-points, spin-polarised): 42 s (bands at 15 k-points) and 45 s (bands at 16 k-points) on 16 vCPUs (AMD EPYC).", "Together these used 76 vCPU-minutes."]}}